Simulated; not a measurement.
{"formula": "C7H6N4Zn", "space_group": "C2/c", "property": "phonon spectrum", "method": {"name": "harmonic phonons by finite displacements in r²SCAN+rVV10", "program": "The DFT code for the forces and phonopy 4.13 for the interpolation, with our own scripts for the force constants and sums", "known_error": "In our tests of r²SCAN on insulators without moments, the highest optical frequency at Γ, without any longitudinal shift, was typically 1.3% from the measured one (91 crystals) and the entropy at 298 K 1.2% (62), with nine in ten within about 6 and 4%, but one soft polar mode was 30% too low."}, "notes": ["The force constants are from frozen waves at 6 distinct wavevectors, on a superlattice that is at least 14 Å across.", "The LO–TO splitting is from Born charges and ε∞ found by perturbation theory with r²SCAN.", "The sums over the modes are given whether or not the crystal survives to each temperature, and leave out anharmonicity and thermal expansion.", "An instability between the calculated wavevectors could be missed, as could a weak one to a uniform strain.", "The Debye temperature is that of a Debye spectrum with the same mean frequency, and can lie far from the usual one, which rests on the sound waves.", "The dispersion's lines are in the reciprocal axes of the conventional cell, and run from Γ up to the wave that doubles the primitive cell. A point with * is interpolated, which is least sure for the lowest branches, and can make a real mode imaginary. At ζ = 0 the longitudinal modes have their shift for that direction. Only the lowest and the highest modes are listed, and … stands for the rest.", "Wavevectors q are in the reciprocal axes of the conventional cell. After ≡ comes the shortest equivalent one.", "The remaining notes are on the crystal's structure and ground state.", "The gap in r²SCAN+rVV10 is typically 20 to 30% too narrow, by our tests."], "caution": "Some of these results are doubtful; see the notes after them.", "values": {"has_imaginary_modes": null, "highest_frequency_cm-1": 3215, "optical_frequencies_at_gamma_cm-1": [45, 81, 89, 90, 106, 116, 141, 147, 155, 155, 172, 187, 197, 206, 218, 235, 240, 246, 255, 287, 295, 304, 307, 319, 327, 353, 363, 412, 416, 630, 636, 644, 647, 680, 683, 683, 686, 729, 734, 758, 763, 826, 830, 834, 836, 842, 846, 858, 864, 917, 919, 1027, 1027, 1029, 1029, 1031, 1031, 1032, 1035, 1085, 1086, 1092, 1094, 1143, 1148, 1169, 1178, 1212, 1217, 1250, 1252, 1252, 1254, 1299, 1305, 1342, 1343, 1362, 1366, 1386, 1391, 1397, 1399, 1425, 1426, 1440, 1443, 1468, 1469, 1580, 1581, 1588, 1588, 3025, 3025, 3065, 3066, 3204, 3205, 3205, 3205, 3212, 3212, 3214, 3214], "frequencies_at_zone_boundary_cm-1": {"q = (1, 0, 0) ≡ (0, 1, 0)": [24, 43, 47, 61, 74, 87, 91, 97, 112, 134, 144, 155, 159, 162, 189, 202, 208, 221, 237, 239, 248, 255, 288, 292, 302, 307, 325, 327, 354, 363, 415, 417, 633, 634, 642, 649, 680, 683, 684, 685, 732, 732, 761, 767, 825, 829, 834, 836, 842, 847, 862, 863, 917, 919, 1026, 1028, 1029, 1030, 1031, 1031, 1033, 1034, 1085, 1087, 1093, 1098, 1144, 1147, 1171, 1176, 1210, 1218, 1249, 1251, 1253, 1255, 1298, 1306, 1341, 1346, 1364, 1364, 1389, 1393, 1394, 1396, 1426, 1426, 1441, 1442, 1468, 1470, 1580, 1581, 1588, 1588, 3025, 3025, 3066, 3066, 3204, 3204, 3204, 3205, 3212, 3212, 3214, 3214], "q = (1/2, 1/2, 0)": [32, 48, 55, 68, 89, 93, 100, 109, 112, 126, 128, 130, 146, 165, 168, 186, 226, 245, 245, 250, 250, 260, 280, 292, 297, 300, 312, 328, 352, 361, 422, 423, 632, 634, 646, 648, 682, 682, 684, 684, 730, 732, 759, 763, 829, 829, 834, 835, 843, 847, 860, 863, 918, 918, 1026, 1028, 1029, 1030, 1032, 1033, 1034, 1034, 1083, 1089, 1091, 1100, 1143, 1145, 1172, 1180, 1211, 1216, 1249, 1251, 1253, 1255, 1301, 1304, 1342, 1346, 1363, 1365, 1388, 1391, 1395, 1398, 1426, 1427, 1441, 1442, 1469, 1469, 1581, 1581, 1587, 1587, 3025, 3025, 3065, 3065, 3204, 3204, 3205, 3205, 3212, 3212, 3214, 3214], "q = (1/2, 1/2, 1/2)": [33, 50, 59, 74, 89, 92, 96, 99, 117, 118, 120, 124, 155, 155, 188, 190, 224, 225, 247, 250, 265, 267, 274, 279, 293, 299, 319, 322, 360, 361, 422, 424, 634, 634, 646, 650, 681, 682, 684, 685, 730, 731, 760, 764, 826, 828, 830, 834, 844, 845, 863, 863, 917, 920, 1025, 1028, 1028, 1029, 1032, 1033, 1033, 1034, 1086, 1088, 1090, 1092, 1144, 1146, 1174, 1178, 1214, 1215, 1250, 1251, 1252, 1254, 1298, 1305, 1343, 1345, 1363, 1365, 1388, 1389, 1397, 1398, 1426, 1427, 1440, 1442, 1468, 1469, 1580, 1581, 1587, 1588, 3025, 3025, 3065, 3066, 3204, 3205, 3205, 3205, 3212, 3212, 3214, 3215], "q = (1, 0, 1/2)": [35, 35, 49, 49, 89, 89, 107, 107, 118, 118, 125, 125, 146, 146, 191, 191, 217, 217, 233, 233, 264, 264, 301, 301, 307, 307, 322, 322, 358, 358, 413, 413, 634, 634, 648, 648, 682, 682, 683, 683, 731, 731, 763, 763, 825, 825, 833, 833, 845, 845, 863, 863, 919, 919, 1026, 1026, 1030, 1030, 1031, 1031, 1034, 1034, 1087, 1087, 1091, 1091, 1145, 1145, 1177, 1177, 1214, 1214, 1250, 1250, 1253, 1253, 1302, 1302, 1343, 1343, 1364, 1364, 1391, 1391, 1396, 1396, 1427, 1427, 1441, 1441, 1469, 1469, 1581, 1581, 1587, 1587, 3025, 3025, 3066, 3066, 3205, 3205, 3205, 3205, 3212, 3212, 3214, 3214], "q = (0, 0, 1/2)": [40, 40, 59, 59, 91, 91, 107, 107, 120, 120, 125, 125, 136, 136, 190, 190, 220, 220, 233, 233, 267, 267, 298, 298, 306, 306, 324, 324, 358, 358, 414, 414, 634, 634, 648, 648, 682, 682, 683, 683, 732, 732, 762, 762, 827, 827, 832, 832, 844, 844, 863, 863, 918, 918, 1027, 1027, 1029, 1029, 1031, 1031, 1034, 1034, 1087, 1087, 1091, 1091, 1145, 1145, 1176, 1176, 1214, 1214, 1250, 1250, 1253, 1253, 1302, 1302, 1343, 1343, 1364, 1364, 1390, 1390, 1397, 1397, 1427, 1427, 1441, 1441, 1468, 1468, 1581, 1581, 1587, 1587, 3025, 3025, 3066, 3066, 3205, 3205, 3205, 3205, 3212, 3212, 3214, 3214]}, "dispersion_cm-1": {"(ζ, 0, 0)": {"ζ = 0": [0, 0, 0, 45, 81, 89, 90, 106, 116, 142, 151, 155, 155, 172, 187, 197, 206, "…", 3204, 3205, 3205, 3205, 3212, 3212, 3214, 3214], "ζ = 1/2*": [36, 43, 57, 68, 88, 94, 98, 109, 111, 127, 128, 131, 146, 164, 168, "…", 3204, 3204, 3205, 3205, 3212, 3212, 3214, 3214], "ζ = 1": [24, 43, 47, 61, 74, 87, 91, 97, 112, 134, 144, 155, 159, 162, 189, "…", 3205, 3212, 3212, 3214, 3214]}, "(0, ζ, 0)": {"ζ = 0": [0, 0, 0, 45, 81, 89, 90, 106, 116, 141, 147, 155, 155, 172, 196, 197, 206, "…", 3066, 3204, 3205, 3205, 3205, 3212, 3212, 3214, 3214], "ζ = 1/2*": [16, 20, 41, 51, 78, 89, 90, 105, 109, 137, 150, 154, 155, 167, 192, "…", 3205, 3205, 3212, 3212, 3214, 3214], "ζ = 1": [24, 43, 47, 61, 74, 87, 91, 97, 112, 134, 144, 155, 159, 162, 189, "…", 3205, 3212, 3212, 3214, 3214]}, "(0, 0, ζ)": {"ζ = 0": [0, 0, 0, 45, 81, 89, 90, 106, 116, 142, 149, 155, 155, 172, 187, 197, 206, "…", 3204, 3205, 3205, 3205, 3212, 3212, 3214, 3214], "ζ = 1/4*": [18, 37, 44, 52, 86, 90, 92, 108, 117, 127, 134, 139, 154, 160, 178, "…", 3205, 3205, 3212, 3212, 3214, 3214], "ζ = 1/2": [40, 40, 59, 59, 91, 91, 107, 107, 120, 120, 125, 125, 136, 136, 190, 190, 220, 220, 233, 233, 267, 267, 298, 298, 306, 306, 324, 324, 358, 358, "…", 3066, 3066, 3205, 3205, 3205, 3205, 3212, 3212, 3215, 3215]}}, "density_of_states": {"bin_width_cm-1": 200, "percent_of_modes": [15, 13, 2, 11, 9, 15, 15, 9, 0, 0, 0, 0, 0, 0, 0, 4, 7]}, "mean_frequency_cm-1": 1061, "mean_frequency_by_element_cm-1": {"Zn": 199, "C": 868, "N": 741, "H": 1643}, "debye_temperature_of_the_mean_frequency_K": 2035, "widest_gap_cm-1": 1437, "branch_groups": [{"branches": 28, "range_cm-1": [0, 331], "kinetic_energy_percent": {"C": 43, "N": 29, "Zn": 21}}, {"branches": 2, "range_cm-1": [352, 365], "kinetic_energy_percent": {"H": 42, "C": 39, "N": 17}}, {"branches": 2, "range_cm-1": [412, 424], "kinetic_energy_percent": {"C": 54, "N": 33}}, {"branches": 4, "range_cm-1": [630, 650], "kinetic_energy_percent": {"C": 66, "H": 25}}, {"branches": 4, "range_cm-1": [680, 686], "kinetic_energy_percent": {"N": 75, "C": 18}}, {"branches": 2, "range_cm-1": [729, 734], "kinetic_energy_percent": {"C": 63, "N": 19, "H": 18}}, {"branches": 2, "range_cm-1": [758, 767], "kinetic_energy_percent": {"C": 58, "H": 37}}, {"branches": 6, "range_cm-1": [824, 847], "kinetic_energy_percent": {"H": 72, "C": 27}}, {"branches": 2, "range_cm-1": [858, 864], "kinetic_energy_percent": {"H": 52, "C": 47}}, {"branches": 2, "range_cm-1": [917, 920], "kinetic_energy_percent": {"H": 53, "C": 47}}, {"branches": 8, "range_cm-1": [1025, 1035], "kinetic_energy_percent": {"C": 53, "N": 32, "H": 14}}, {"branches": 4, "range_cm-1": [1083, 1100], "kinetic_energy_percent": {"N": 50, "H": 37, "C": 13}}, {"branches": 2, "range_cm-1": [1143, 1148], "kinetic_energy_percent": {"H": 73, "C": 19}}, {"branches": 2, "range_cm-1": [1169, 1183], "kinetic_energy_percent": {"H": 59, "N": 22, "C": 19}}, {"branches": 2, "range_cm-1": [1210, 1218], "kinetic_energy_percent": {"H": 66, "N": 18, "C": 16}}, {"branches": 4, "range_cm-1": [1249, 1255], "kinetic_energy_percent": {"N": 53, "H": 34, "C": 13}}, {"branches": 2, "range_cm-1": [1298, 1307], "kinetic_energy_percent": {"H": 55, "C": 30, "N": 15}}, {"branches": 2, "range_cm-1": [1341, 1346], "kinetic_energy_percent": {"C": 56, "N": 39}}, {"branches": 2, "range_cm-1": [1362, 1366], "kinetic_energy_percent": {"C": 63, "N": 26, "H": 11}}, {"branches": 4, "range_cm-1": [1386, 1399], "kinetic_energy_percent": {"C": 41, "N": 36, "H": 22}}, {"branches": 2, "range_cm-1": [1425, 1427], "kinetic_energy_percent": {"C": 85, "H": 12}}, {"branches": 2, "range_cm-1": [1440, 1443], "kinetic_energy_percent": {"C": 67, "H": 31}}, {"branches": 2, "range_cm-1": [1468, 1470], "kinetic_energy_percent": {"H": 80, "C": 19}}, {"branches": 4, "range_cm-1": [1580, 1588], "kinetic_energy_percent": {"C": 84, "H": 13}}, {"branches": 2, "range_cm-1": [3025, 3025], "kinetic_energy_percent": {"H": 95}}, {"branches": 2, "range_cm-1": [3065, 3066], "kinetic_energy_percent": {"H": 91}}, {"branches": 4, "range_cm-1": [3204, 3205], "kinetic_energy_percent": {"H": 91}}, {"branches": 4, "range_cm-1": [3212, 3215], "kinetic_energy_percent": {"H": 91}}], "zero_point_energy_meV_per_atom": 197.3, "vibrational_free_energy_meV_per_atom": {"50 K": 197, "100 K": 196, "200 K": 191, "298 K": 182, "600 K": 136, "1000 K": 38}, "vibrational_entropy_J_per_K_mol_atoms": {"50 K": 1.2, "100 K": 3.2, "200 K": 6.9, "298 K": 10.1, "600 K": 18.9, "1000 K": 28.1}, "isochoric_heat_capacity_J_per_K_mol_atoms": {"50 K": 1.9, "100 K": 4.0, "200 K": 6.8, "298 K": 9.5, "600 K": 15.9, "1000 K": 19.9}, "isochoric_specific_heat_at_298_K_J_per_g_K": 0.804, "mean_on_site_force_constant_N_per_m": {"Zn": 203, "C": 803, "N": 636, "H": 226}, "rms_displacement_along_one_axis_at_298_K_Å": null, "rms_displacement_along_one_axis_at_0_K_Å": null, "rms_displacement_by_axis_at_298_K_Å": null}, "structure": {"cell": {"a": 9.575, "b": 14.187, "c": 7.054, "beta": 118.6}, "sites": [["Zn", "4e", 0, 0.0217, 0.25], ["C", "4e", 0, 0.7179, 0.25], ["C", "8f", 0.1469, 0.3407, 0.8223], ["C", "8f", 0.2166, 0.4009, 0.9999], ["C", "8f", 0.2445, 0.3495, 0.7278], ["N", "8f", 0.1353, 0.0904, 0.1579], ["N", "8f", 0.1538, 0.0582, 0.9901], ["H", "8f", 0.0128, 0.2358, 0.8813], ["H", "8f", 0.1804, 0.4171, 0.12], ["H", "8f", 0.2337, 0.317, 0.5827]], "relaxed_in": "r²SCAN+rVV10", "starting_structure": "a measured one from the Crystallography Open Database"}, "ground_state": {"method": "r²SCAN+rVV10", "program": "dft", "energy_above_hull_meV_per_atom": 208, "magnetic_order": "none"}, "notes_on_the_results": {"notes": ["The optical frequencies at Γ are without the shift of the longitudinal modes, which takes none above the highest.", "The zone's boundary is listed only where a wave doubles the cell. The softest mode there has 40% of its kinetic energy on C, 31% on Zn and 26% on N, and moves the atoms mostly along a.", "A mode at Γ or on the zone's boundary is too soft, beside the calculation's noise, to be sure of its frequency or that it's real, so the displacements are unsettled and may be far off, and the sums at 50 to 200 K are less sure than the rest."]}, "run_times": {"this_property": ["r²SCAN+rVV10 single point, 247 runs: from 9 s (36 atoms, 32 k-points) to 61 s (72 atoms, 16 k-points) on 16 vCPUs (Intel Xeon), summing to 1.7 h.", "r²SCAN DFPT permittivity and Born charges with their ground state (36 atoms, 24 k-points, further k-points of its own for the field's response): 27 s on 16 vCPUs (Intel Xeon).", "phonopy, phonon spectrum and thermal properties from given force constants (36 atoms): 34 s on 4 vCPUs (Intel Xeon).", "phonopy, phonon density of states from given force constants (36 atoms): 10 s on 4 vCPUs (Intel Xeon).", "phonopy, phonon dispersion from given force constants (36 atoms): 2 s on 4 vCPUs (Intel Xeon).", "Together these used 27 vCPU-hours."]}}